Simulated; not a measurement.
{"formula": "Ni3Pd2Pt3", "space_group": "Pmmm", "property": "magnetic ground state among collinear orders", "method": {"name": "r²SCAN", "program": "dft", "known_error": "On metals of V to Ni other than oxides and halides in our tests, it told rightly whether a magnet has a net moment or is an antiferromagnet in 82 of 96, made strong magnets' net moments 14% too large on average, and gave moments to 13 of 22 that have no magnetic order. Its competing phases and elements may have used any of our builds. Put on one zero, their energies agreed within 0.13 meV per atom in nine of ten, but about one magnetic run in fifty ended in another state."}, "notes": ["The moments are spins alone, and a site's is that within a sphere whose radius is about 0.4 of its atom's shortest bond.", "A label such as Ni1 counts that element's sites, in the structure's order.", "The values with spin–orbit coupling rest on a further run, with no atom moved and the spins started along c. All the others leave it out.", "Moments that are too large can reverse the polarisation's sign, as they do in iron.", "In our tests r²SCAN made most magnetic metals' net moments too large, a few by over half. A weak moment can be several times too large, and even a large one may not be real."], "caution": "Some of these results are doubtful; see the notes after them.", "structure": {"cell": {"a": 3.715, "b": 3.848, "c": 7.637}, "sites": [["Ni", "1a", 0, 0, 0], ["Ni", "2r", 0, 0.5, 0.2468], ["Pd", "2s", 0.5, 0, 0.2399], ["Pt", "1c", 0, 0, 0.5], ["Pt", "1f", 0.5, 0.5, 0], ["Pt", "1h", 0.5, 0.5, 0.5]], "relaxed_in": "r²SCAN", "starting_structure": "a calculated one from the Alexandria database"}, "values": {"magnetic_order": "ferromagnetic", "kind_of_order_is_decided_in_this_method": true, "net_moment_μB_per_formula_unit": 4.44, "magnetisation_T": 0.47, "site_moments_μB": {"Ni1": 1.05, "Ni2": 0.98, "Pd": 0.34, "Pt1": 0.31, "Pt2": 0.43, "Pt3": 0.28}, "spin_polarisation_at_fermi_level_percent": -64, "with_spin_orbit": {"sizes_of_spin_moments_μB": {"Ni": 0.97, "Pd": 0.32, "Pt": {"from": 0.27, "to": 0.42}}, "net_spin_moment_μB_per_formula_unit": 4.26}, "without_it_on_the_same_k_points": {"sizes_of_spin_moments_μB": {"Ni": 1.0, "Pd": 0.34, "Pt": {"from": 0.28, "to": 0.44}}, "net_spin_moment_μB_per_formula_unit": 4.42}, "list_of_orders": [{"order": "parallel spins", "energy_meV_per_magnetic_atom": 0}, {"order": "spins opposed in none of the Ni1–Ni2 pairs at 2.69 Å, none of the Ni1–Ni1 pairs at 3.72 Å, none of the Ni2–Ni2 pairs at 3.77 Å and all at 3.87 Å", "energy_meV_per_magnetic_atom": 27}, {"order": "spins opposed in half of the Ni1–Ni2 pairs at 2.69 Å, all of the Ni1–Ni1 pairs at 3.72 Å, none of the Ni2–Ni2 pairs at 3.77 Å and all at 3.87 Å (no moment on Pt)", "energy_meV_per_magnetic_atom": 52}]}, "ground_state": {"method": "r²SCAN", "program": "dft", "energy_above_hull_meV_per_atom": 59}, "notes_on_the_results": {"notes": ["By their coarse meshes of k-points, the list's energies can be several meV off.", "The polarisation is averaged over about 0.1 eV, and is negative since it favours the minority spin.", "This is the lowest state found from 22 collinear starts. The list's distances and energies, per Ni, are from rougher runs with fewer k-points, on the structure relaxed from parallel spins. With the two compared states relaxed and with the full k-points, the best other state lies 21 meV per Ni higher. The list leaves out further states, from +53 up."]}}